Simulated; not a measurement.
{"formula": "Al2TiO5", "space_group": "Cmcm", "property": "Bader charges", "method": {"name": "r²SCAN, with Bader's analysis of the density", "program": "our DFT code", "known_error": "In our tests on over 100 crystals, our DFT code's and VASP's mean charges of an element differed by 0.01 e in the median, and by about 0.3 e at most, in perchlorates, where our DFT code's match a calculation with all the electrons."}, "notes": ["Sites are numbered by element in the order of the structure's list, and are given only where an element's atoms differ by 0.05 e or more.", "A Bader charge is not an oxidation state: in a salt it's usually smaller, and in an alloy it also counts how the atoms share the space.", "Our own script averages the atoms' charges, and gives any maximum of the density on a bond between two like atoms of a non-metal or metalloid to those atoms.", "The remaining notes are on the crystal's structure and ground state.", "In a wide-gap oxide of Ti, V, Nb, Ta, Mo or W, the gap in r²SCAN is typically 0 to 15% below the measured edge of absorption, by our tests."], "values": {"mean_charges_e": {"Al": 2.59, "Ti": 2.34, "O": -1.51}, "charges_of_unlike_sites_e": {"O1": -1.4, "O2": -1.43, "O3": -1.63}, "mean_basin_volumes_Å3": {"Al": 3.2, "Ti": 7.0, "O": 13.5}}, "structure": {"cell": {"a": 3.592, "b": 9.346, "c": 9.67}, "sites": [["Al", "8f", 0, 0.1405, 0.0557], ["Ti", "4c", 0, 0.8159, 0.25], ["O", "4c", 0, 0.2359, 0.25], ["O", "8f", 0, 0.0445, 0.617], ["O", "8f", 0, 0.3125, 0.5665]], "relaxed_in": "r²SCAN", "starting_structure": "a calculated one from the Materials Project"}, "ground_state": {"method": "r²SCAN", "program": "our DFT code", "energy_above_hull_meV_per_atom": 22, "magnetic_order": "none"}, "run_times": {"this_property": ["Our DFT code, r²SCAN single point with Bader charges (16 atoms, 288 k-points): 19 s on 4 vCPUs (AMD EPYC)."]}}